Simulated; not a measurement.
{"formula": "La2AuSn8", "space_group": "P4/mmm", "property": "relaxed structure and formation energy", "method": {"name": "r²SCAN", "program": "dft", "known_error": "On alloys and other crystals with few anions or none in our tests, it missed measured formation enthalpies by 0.05 eV per atom and volumes by 1.5% on average. Its competing phases and elements may have used any of our builds. Put on one zero, their energies agreed within 0.13 meV per atom in nine of ten, but about one magnetic run in fifty ended in another state."}, "notes": ["A learned potential took the relaxation's first steps, and DFT finished it. No distortion of lower symmetry was looked for, except any that an order of spins or orbitals brings, so the crystal may be unstable against one.", "The values with spin–orbit coupling rest on a further run, with no atom moved. All the others leave it out.", "The hull is built from a list of measured and predicted phases of these elements, in the same method. Most of those were relaxed by a learned potential and then loosely by DFT, which in a few left the potential's cell as it was.", "In our tests the cohesive energies of 22 transition metals missed by 0.4 eV per atom on average, and a compound carries its elements' errors in proportion.", "The states at the Fermi level are averaged over about 0.1 eV.", "A label such as Sn1 counts that element's sites, in the structure's order.", "The formation energy is relative to double hcp La, fcc Au and grey Sn.", "Our list of phases has no other structure of this formula, so none was compared.", "r²SCAN puts grey tin, the reference for Sn, about 0.1 eV per atom too far below white tin, the metal (against the real difference in Mehl et al., arXiv:2010.07168). So a metal's formation energy can be about 0.1 eV too high for each Sn atom, as our fit to measured intermetallics also finds, with a wide scatter. That changes its energy above the hull only where elemental Sn is a competing phase."], "values": {"formation_energy_eV_per_atom": -0.343, "energy_above_hull_meV_per_atom": 122, "cohesive_energy_eV_per_atom": 3.74, "band_gap_eV": 0.0, "states_at_fermi_level_per_eV_per_atom": 0.5, "unenhanced_sommerfeld_coefficient_mJ_per_K2_per_mol_of_atoms": 1.18, "density_g_per_cm3": 7.85, "volume_Å3_per_atom": 27.38, "magnetic_order": "none", "formation_energy_with_spin_orbit_eV_per_atom": -0.343, "band_gap_with_spin_orbit_eV": 0.0, "states_at_fermi_level_with_spin_orbit_per_eV_per_atom": 0.5, "dimensions_of_bonding": 3, "is_polar": false, "nearest_neighbours_Å": {"Au–Sn": 2.93, "La–Sn": 3.33}, "neighbours": {"La": "12 Sn (4 at 3.33, 4 at 3.38 and 4 at 3.53 Å) [cuboctahedron]", "Au": "8 Sn at 2.93 Å [cube]", "Sn1": "4 La at 3.33 Å and 8 Sn (4 at 3.37 and 4 at 3.47 Å) [cuboctahedron]", "Sn2": "4 La at 3.38 Å and 8 Sn (4 at 3.38 and 4 at 3.47 Å) [cuboctahedron]", "Sn3": "2 Au at 2.93 Å (109° apart), 7 Sn (4 at 3.37, 2 at 3.38 and 1 at 3.40 Å) and 2 La at 3.53 Å"}, "lowest_mixture_of_other_formulas": [{"formula": "Sn", "share_of_atoms": 0.409}, {"formula": "La2Sn5", "space_group": "Cmmm", "share_of_atoms": 0.318, "formation_energy_eV_per_atom": -0.641, "structure_is_from": "the Materials Project"}, {"formula": "LaAuSn", "space_group": "P6_3mc", "share_of_atoms": 0.273, "formation_energy_eV_per_atom": -0.956, "structure_is_from": "the Materials Project"}], "energy_above_that_mixture_meV_per_atom": 122}, "structure": {"cell": {"a": 4.767, "c": 13.253}, "sites": [["La", "2g", 0, 0, 0.325], ["Au", "1a", 0, 0, 0], ["Sn", "2e", 0, 0.5, 0.5], ["Sn", "2h", 0.5, 0.5, 0.3096], ["Sn", "4i", 0, 0.5, 0.1284]], "relaxed_in": "r²SCAN", "before_relaxation": {"source": "a calculated one from the Alexandria database", "space_group": "P4/mmm", "cell": {"a": 4.821, "c": 13.088}, "sites": [["La", "2g", 0, 0, 0.3251], ["Au", "1a", 0, 0, 0], ["Sn", "2e", 0, 0.5, 0.5], ["Sn", "2h", 0.5, 0.5, 0.3143], ["Sn", "4i", 0, 0.5, 0.1304]]}}, "notes_on_the_results": {"notes": ["No moments survive from a start with parallel spins."]}, "run_times": {"relaxation_and_ground_state": ["The learned potential PET-MAD, first guess at the structure, which DFT may not use (11 atoms): 13 s on 4 vCPUs (AMD EPYC).", "r²SCAN single point, 4 runs (11 atoms): from 14 s (128 k-points, light settings) to 45 s (288 k-points) on 4 vCPUs (Intel Xeon), summing to 1.9 min.", "r²SCAN relaxation (11 atoms, 128 k-points, 5 steps): 7 s on 16 vCPUs (Intel Xeon).", "r²SCAN single point with band energies (11 atoms, 144 k-points, bands at 102 k-points): 9 s on 16 vCPUs (AMD EPYC).", "r²SCAN single point with density of states (11 atoms, 72 k-points, 576-point k-mesh for the density of states): 44 s on 4 vCPUs (Intel Xeon).", "r²SCAN+SOC single point with density of states (11 atoms, 72 k-points, 576-point k-mesh for the density of states): 27 s on 16 vCPUs (Intel Xeon).", "Together these used 23 vCPU-minutes."]}}